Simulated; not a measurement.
{"formula": "NiPtCu", "space_group": "P4/nmm", "property": "optical response and colour of a metal", "method": {"name": "r²SCAN", "program": "dft", "known_error": "In our tests on 21 metals, its reflectance near 633 nm missed the measured one by 4 percentage points in the median, but by 19 to 28 in copper, TiN and AuAl₂, and in an earlier test by 38 in VN."}, "notes": ["The spectrum is that of independent particles, without local fields or spin–orbit coupling. The free electrons' damping isn't calculated, but taken as 0.1 eV. The transitions between bands are smeared by 0.1 eV, and their lifetimes, which would smooth peaks and dips, are left out.", "A reflectance is a flat surface's at normal incidence, and the colour is that of its mirror reflection in daylight. They and ε are means over polarisations. The film is free-standing and has that mean ε, and the sunlight is AM1.5G. The sphere is far smaller than the wavelength, and a value for a range is a mean over photon energy.", "r²SCAN puts the filled d bands of Cu too high, so any transitions from them begin too low, in a true metal by some tenths of an eV. These are the figures of the magnetic order that is given, and can change much with that order. The plasma energy and colour can be far off if the moments are false.", "The lowest plasmon is taken as the first energy at which ε₁ rises through zero with an ε₂ under 2, or under 5 if that zero is sharp.", "The remaining notes are on the crystal's structure and ground state.", "r²SCAN can give a metal moments that are too large, or that the real one lacks, and can choose the wrong order."], "caution": "The crystal's structure or ground state is in some doubt; see the notes after the results.", "structure": {"origin_choice": 2, "cell": {"a": 2.712, "c": 10.23}, "sites": [["Ni", "2c", 0.25, 0.25, 0.0725], ["Pt", "2c", 0.25, 0.25, 0.7548], ["Cu", "2c", 0.25, 0.25, 0.4223]], "relaxed_in": "r²SCAN", "starting_structure": "a calculated one from the Alexandria database"}, "values": {"unscreened_plasma_energy_of_free_electrons_eV": 6.2, "least_unscreened_plasma_energy_over_polarisations_eV": 5.65, "polarisation_of_plasmon_and_onset": "across c", "lowest_plasmon_eV": null, "interband_onset_eV": null, "reflectance_percent": {"450 nm": 61, "550 nm": 66, "633 nm": 69, "650 nm": 69}, "permittivity_at_633_nm": {"ε1": -13, "ε2": 19}, "interband_ε2": {"0.5 eV": 109, "0.75 eV": 70, "1 eV": 48, "1.25 eV": 33, "1.5 eV": 27, "2 eV": 18, "3 eV": 11, "5 eV": 5.4}, "plasmonic_quality_−ε1/ε2_at_633_nm": 0.68, "colour_CIELAB": {"L*": 85, "a*": 0, "b*": 4, "C*": 4}, "sunlight_absorbed_by_an_opaque_piece_percent": 28, "daylight_through_a_10_nm_film_percent": 23, "width_of_hyperbolic_range_eV": 0.0, "absorption_of_a_small_sphere_in_water_um2_per_um3": {"400 to 700 nm": 17, "700 to 1350 nm": 3.2}, "mean_interband_ε2_from_800_to_2500_nm": 54}, "ground_state": {"method": "r²SCAN", "program": "dft", "energy_above_hull_meV_per_atom": 44, "magnetic_order": "ferromagnetic", "kind_of_order_is_decided_in_this_method": false}, "notes_on_the_results": {"notes": ["The free electrons' plasma energy is 6.20 eV (6.5 across c and 5.7 along c). The plasmon is given for light polarised across c, where the crystal conducts best. That polarisation's ε₁ first rises through zero at 5.75 eV, but with an ε₂ of 4.5 that is too damped to count as a plasmon. With such a loss a zero counts only if its width is under a fifth of its energy, and this one's width is 3.73 eV. That polarisation has no plasmon up to 24 eV.", "Up to 8 eV, the mean ε₂ of the transitions between bands has a local peak of 6.3 at 6.5 eV. For light polarised across c, the ε₂ of the transitions between bands is already over 1 at 0.3 eV, the lowest energy that is looked at, so no onset is given.", "The absorption of a small sphere of it in water has no strong, clear peak between 0.5 and 5 eV, but rises to 86 μm² per μm³ by 5 eV. The sphere's plasmon needs ε₁ near −3.5 and a small ε₂.", "From 7.54 eV to 8 eV, the highest that is looked at, ε₁ is negative for one polarisation and positive for another, and that is the widest of several such stretches. But to count as hyperbolic it has to be larger in size than ε₂ in both, and no such range is 0.05 eV wide. Within that stretch it comes nearest at 7.84 eV, where ε is −0.46 + 3.6i across c and 0.16 + 3.6i along c.", "The remaining notes are on the crystal's structure and ground state.", "The magnetic order is undecided, since the lowest states are too close to rank with confidence."]}, "run_times": {"this_property": ["r²SCAN single point with independent-particle optics (6 atoms, 1,296 k-points, 324-point k-mesh for the optics, 104 bands, k·p interpolation between the k-points, spin-polarised): 2.2 min on 4 vCPUs (AMD EPYC)."]}}